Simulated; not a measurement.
{"formula": "V(C4O4)F·2H2O", "space_group": "P2_1/c", "property": "a calculation that gave no result", "of": {"calculation": "the dielectric response"}, "method": {"name": "the dielectric response, for the crystal as relaxed in r²SCAN+U+rVV10 (U = 1 eV on V)", "program": "dft"}, "notes": ["Perturbation theory here doesn't take r²SCAN+U+rVV10 with spin. So this calculation moves atoms for the vibrations and the Born charges, and takes the electronic permittivity from HSE06, or failing that from PBEsol. It also repeats the whole in PBEsol, for comparison.", "The remaining notes are on the crystal's structure and ground state.", "In our tests on oxides, the gap in r²SCAN with a U missed measured ones by 0.5 eV on average, and was about as often too wide as too narrow.", "r²SCAN+U+rVV10 can choose the wrong magnetic order, or give one to a crystal that really has none."], "structure": {"cell": {"a": 3.851, "b": 10.962, "c": 7.758, "beta": 103.7}, "sites": [["V", "2a", 0, 0, 0], ["H", "4e", 0.1341, 0.2326, 0.9864], ["H", "4e", 0.2139, 0.7016, 0.6849], ["C", "4e", 0.3269, 0.028, 0.3845], ["C", "4e", 0.4718, 0.0842, 0.5573], ["O", "4e", 0.0338, 0.6704, 0.5822], ["O", "4e", 0.1121, 0.067, 0.248], ["O", "4e", 0.434, 0.1862, 0.6223], ["F", "2b", 0.5, 0, 0]], "relaxed_in": "r²SCAN+U+rVV10 (U = 1 eV on V)", "starting_structure": "a measured one from the Crystallography Open Database"}, "ground_state": {"method": "r²SCAN+U+rVV10", "program": "dft", "energy_above_hull_meV_per_atom": 180, "magnetic_order": "antiferromagnetic"}, "notes_on_the_results": {"notes": ["It was stopped before it finished."]}, "run_times": {"this_calculation": ["r²SCAN+U+rVV10 finite-difference Γ-point phonons with their ground state, unfinished (64 atoms, 24 k-points, spin-polarised): 6.9 h on 16 vCPUs (Intel Xeon)."]}}